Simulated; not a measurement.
{"material": "amorphous Ge₃₄Se₆₆", "nominal_atomic_percent": {"Ge": 34.0, "Se": 66.0}, "how_its_cells_were_made": "A learned potential (a NEP) cooled 6 melts of about 100 atoms (starting temperature 1200 K) at 0.7 K/ps, under 0.3 GPa, and another, PET-MAD, annealed them. VASP, in r²SCAN+rVV10 without spin, then relaxed each glass's atoms and volume at 0 K. The melts were cooled under a load, which was chosen to bring six trial glasses near their measured densities. So fast a quench leaves more disorder than a real glass has, and the composition may really crystallise or unmix.", "cell": "Number 4 of 6. One cell's values scatter about the glass's.", "atoms_in_the_cell": {"Ge": 34, "Se": 66}, "structure": {"method": "A learned potential's quench, last relaxed in r²SCAN+rVV10 by our DFT code.", "cubic_cell_side_angstrom": 14.63, "positions_angstrom": {"Ge": [[9.9, 9.85, 2.72], [10.19, 13.89, 11.84], [6.57, 8.21, 11.65], [5.8, 0.06, 9.28], [12.81, 9.03, 0.86], [6.21, 5.57, 6.96], [11.33, 3.23, 6.27], [8.46, 11.22, 5.25], [6.79, 9.25, 2.16], [1.04, 9.93, 6.19], [8.43, 6.48, 9.17], [12.78, 4.44, 14.29], [11.73, 1.14, 13.73], [7.38, 14.56, 5.89], [0.88, 1.09, 4.98], [11.15, 3.08, 2.54], [8.11, 3.2, 4.62], [14.44, 2.0, 8.13], [4.45, 9.12, 4.77], [0.44, 11.72, 0.31], [4.35, 6.45, 9.5], [6.83, 0.08, 12.72], [12.08, 6.77, 11.94], [8.76, 12.59, 8.49], [11.94, 6.07, 8.12], [1.13, 9.27, 2.82], [4.7, 1.61, 0.35], [13.43, 10.4, 11.77], [3.27, 0.24, 12.02], [2.14, 7.01, 12.73], [14.0, 8.81, 8.52], [13.25, 3.86, 10.77], [3.05, 1.05, 2.85], [4.97, 6.93, 14.56]], "Se": [[7.0, 1.66, 14.48], [4.91, 13.33, 12.74], [14.54, 8.41, 10.76], [0.63, 2.5, 10.26], [8.39, 12.97, 13.05], [0.58, 14.06, 14.39], [3.15, 0.39, 5.09], [12.13, 13.51, 13.14], [2.68, 7.77, 3.72], [11.78, 1.8, 4.44], [8.75, 8.26, 10.72], [5.01, 8.66, 9.91], [6.49, 4.97, 9.39], [11.81, 8.93, 13.33], [11.67, 8.41, 8.09], [10.23, 5.0, 9.47], [0.59, 3.12, 6.2], [10.69, 1.13, 1.24], [3.48, 0.39, 9.65], [5.97, 4.21, 5.05], [14.18, 10.09, 4.37], [4.26, 3.02, 2.2], [0.18, 7.83, 1.15], [14.37, 11.04, 7.88], [0.86, 10.37, 13.1], [11.89, 5.47, 5.83], [6.51, 12.43, 9.22], [5.07, 10.61, 2.71], [3.16, 10.89, 5.97], [10.38, 11.83, 3.98], [0.87, 7.71, 7.07], [6.48, 12.5, 5.07], [2.89, 5.38, 10.87], [1.11, 13.9, 12.12], [9.21, 4.43, 2.91], [14.0, 5.37, 8.94], [4.14, 9.06, 13.87], [14.27, 5.7, 12.85], [8.19, 8.97, 4.23], [14.09, 14.03, 5.83], [7.96, 7.17, 6.96], [9.0, 3.22, 6.79], [3.04, 5.67, 0.06], [12.92, 4.61, 2.03], [8.53, 10.13, 0.79], [3.96, 6.28, 7.16], [4.02, 14.18, 1.3], [9.0, 10.48, 7.43], [0.4, 14.34, 7.95], [9.44, 14.27, 7.0], [12.9, 11.35, 1.3], [6.44, 6.17, 12.81], [0.7, 1.47, 2.65], [10.74, 5.1, 13.46], [6.32, 6.93, 1.91], [2.12, 11.24, 1.87], [5.85, 1.18, 7.2], [11.4, 8.08, 2.53], [10.2, 1.65, 11.95], [7.15, 1.34, 10.73], [6.16, 10.02, 13.14], [12.05, 2.1, 8.24], [7.64, 1.02, 3.82], [3.38, 2.33, 13.13], [13.72, 2.34, 13.68], [10.64, 12.55, 9.94]]}}, "density": {"method": "The volume that VASP's r²SCAN+rVV10 gave after the learned potential's quench.", "known_error": "It was about 4% under the measured density in 32 chalcogenide glasses and films.", "g_per_cm3": 4.07}, "thermal_conductivity": {"method": "Calculated by the harmonic theory of Allen and Feldman, in r²SCAN+rVV10 without spin, by our plane-wave PAW DFT code. That relaxed the cell's atoms again at its volume, to 0.003 eV/Å, and found its force constants by perturbation theory, at 300 eV and Γ. They were interpolated to 4×4×4 wavevectors, with the long-ranged forces of the Born charges. A mode's diffusivity sums its couplings to the others by the heat flux, and we gave that sum's delta function a Gaussian's standard deviation of 0.4 meV, which is four spacings of the lower half of the modes. The modes have Bose–Einstein statistics, and the structure is frozen at every temperature. Anharmonicity, the long free paths of sound waves, any electrons' heat and a film's interfaces are left out.", "known_error": "It usually reads low, and it failed its check on changes. For about 35 chalcogenide glasses and films at room temperature, it gave a median of about 0.75 of the measured value, and 0.6 to 1.15 for eight in ten. Most bulk selenides read about 0.7, as did Ge₂Sb₂Te₅, the best-measured film, while one laboratory's films and two Te-rich glasses mostly read high. It followed the changes among bulk Ge–Ga–Se glasses, but among like tellurides it did worse than assuming none. Other temperatures are unchecked, and many such glasses soften or crystallise below 600 K.", "at_300_k_w_per_m_k": 0.157, "along_x_y_and_z_at_300_k_w_per_m_k": [0.142, 0.107, 0.221], "by_temperature_w_per_m_k": {"100 K": 0.136, "150 K": 0.147, "200 K": 0.152, "250 K": 0.155, "300 K": 0.157, "400 K": 0.159, "500 K": 0.159, "600 K": 0.16}}, "dielectric_response": {"method": "Perturbation theory in r²SCAN+rVV10 by our DFT code, on one shifted k-point, with the ions' part from the harmonic modes at Γ. One soft mode can dominate that part in a cell.", "known_error": "These weren't checked against measurements, and defect levels in a quenched cell's gap can inflate them. In 99 chalcogenide cells the electronic constant was a median 6% above that of a method in VASP, and the static one 9%.", "electronic_dielectric_constant": 6.07, "static_dielectric_constant": 8.93, "mean_born_charges_e": {"Ge": 2.35, "Se": -1.21}}, "run_times": ["r²SCAN+rVV10 relaxation, perturbation theory with a field and Allen–Feldman sums in our DFT code (100 atoms): 1,089 s on 16 vCPUs (AMD EPYC)."]}